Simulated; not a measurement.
{"formula": "La3N2Se", "space_group": "Cmcm", "property": "magnetic ground state among collinear orders", "method": {"name": "r²SCAN", "program": "dft", "known_error": "On metals with no moment on V to Ni or in an f shell in our tests, it told rightly whether a magnet has a net moment or is an antiferromagnet in 4 of 7, gave moments to 7 of 18 that have no magnetic order, and made weak magnets' moments several times too large. Its competing phases and elements may have used any of our builds. Put on one zero, their energies agreed within 0.13 meV per atom in nine of ten, but about one magnetic run in fifty ended in another state."}, "notes": ["The moments are spins alone, and a site's is that within a sphere whose radius is about 0.4 of its atom's shortest bond.", "A label such as La2 counts that element's sites, in the structure's order.", "The polarisation is averaged over about 0.1 eV."], "caution": "Some of these results are doubtful; see the notes after them.", "values": {"magnetic_order": "ferromagnetic", "kind_of_order_is_decided_in_this_method": true, "net_moment_μB_per_formula_unit": 0.89, "magnetisation_T": 0.076, "site_moments_μB": {"La2": 0.06}, "spin_polarisation_at_fermi_level_percent": 49, "list_of_orders": [{"order": "parallel spins", "energy_meV_per_magnetic_atom": 0}, {"order": "no moments", "energy_meV_per_magnetic_atom": 8.7}]}, "structure": {"cell": {"a": 4.041, "b": 13.482, "c": 10.062}, "sites": [["La", "4c", 0, 0.0647, 0.25], ["La", "8f", 0, 0.3801, 0.0631], ["N", "4a", 0, 0, 0], ["N", "4c", 0, 0.4729, 0.25], ["Se", "4c", 0, 0.7486, 0.25]], "relaxed_in": "r²SCAN", "starting_structure": "a calculated one from the Alexandria database"}, "ground_state": {"method": "r²SCAN", "program": "dft", "energy_above_hull_meV_per_atom": 59}, "notes_on_the_results": {"notes": ["By their coarse meshes of k-points, the list's energies can be several meV off.", "The crystal lies 59 meV per atom above another structure of this formula, one from OQMD in space group P-3m1.", "The pairs that N or Se bridges at over 140° are La–N–La at 5.33 Å (180°); and La–Se–La at 6.16 Å (144°). DFT often gives a metal weak moments that the real one lacks, so this one's may not be real.", "This is the lowest state found from seven collinear starts. The list's distances and energies, per La, are from rougher runs with fewer k-points, on the structure relaxed from parallel spins. With the two compared states relaxed and with the full k-points, the best other state lies 7.8 meV per La higher. Most of the moment lies outside the spheres of the atoms that count as magnetic, so these energies aren't couplings between those atoms' spins.", "It isn't a half-metal: the minority spin has a gap of 1.48 eV, but the Fermi level lies 0.28 eV above it."]}}